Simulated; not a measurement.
{"series": "on hydroxylated α-Al₂O₃(0001), with 15.3 bridging OH per nm²: first MMe₃ binds at O–H and loses Me as CH₄; and in this step the grafted group loses Me as CH₄ to another O–H", "what_changes": "the central atom M", "about": "These values are gathered from the members' own records, and the series may have further members that aren't given here. A pair of members is compared in the methods that have both. The methods disagree on it if two put it in opposite orders, each by more than any stated margin, and it's otherwise too close to tell if one is within that margin. Signs are counted likewise. A percentage is null where the mean size is within the margin. Agreement between methods doesn't show that they're right.", "quantities": [{"quantity": "the barrier from the lowest earlier minimum on the surface to the saddle, in eV", "methods_and_checks": ["Plane-wave PAW DFT on slabs in the DFT code, with no zero-point terms. A learned potential proposed the structures, r²SCAN+rVV10 converged them, and any other method is a single point on those. This sort of step missed our check against measurements. Against 4 measured apparent activation energies, of silanes with silica's OH and of water with Al–CH₃, with zero-point terms added, r²SCAN+rVV10 was off by 0.27 eV on average (31% of their mean size), and too low in 2. On the same structures the error was 0.26 eV (30%) in HSE06-D3(BJ), 0.28 eV (33%) in rev-vdW-DF2, 0.48 eV (56%) in RPBE. Of 5 differences over 0.3 eV between those cases, r²SCAN+rVV10 had the right sign in 3, and was off by 0.45 eV (55%) on average. One reference was measured in supercritical CO₂, and one is our slope through two measured rates. No barrier of a metal precursor, or on a nitride, was checked. As a rough test of energies, one molecule's ligand exchanges in r²SCAN+rVV10 released this share of a whole cycle's measured heat, which includes the film's condensation: 72% for Al₂O₃. RPBE has no dispersion term, so can put a state that dispersion binds, as it does a large adsorbed molecule, far too high. The methods' agreement is therefore also counted without it."], "members": [{"member": "Al", "r²SCAN+rVV10": 0.75, "HSE06-D3(BJ)": 0.8, "rev-vdW-DF2": 0.73, "RPBE": 0.77, "ωB97M-V": 0.88}, {"member": "Ga", "r²SCAN+rVV10": 1.31, "HSE06-D3(BJ)": 1.38, "rev-vdW-DF2": 1.25, "RPBE": 1.25, "ωB97M-V": 1.48}, {"member": "In", "r²SCAN+rVV10": 0.9, "HSE06-D3(BJ)": 0.96, "rev-vdW-DF2": 0.96, "RPBE": 1.13, "ωB97M-V": 1.1}], "agreement": {"margin": 0.03, "all methods but RPBE": {"on_each_member's_sign": {"agree": 3, "disagree": 0}, "on_each_pair's_order": {"agree": 3, "disagree": 0}}, "all methods": {"on_each_member's_sign": {"agree": 3, "disagree": 0}, "on_each_pair's_order": {"agree": 3, "disagree": 0}}, "HSE06-D3(BJ) against r²SCAN+rVV10": {"on_each_member's_sign": {"agree": 3, "disagree": 0}, "on_each_pair's_order": {"agree": 3, "disagree": 0}, "mean_difference": 0.06, "mean_absolute_difference_as_percent_of_the_mean_size": 6.1, "mean_absolute_difference_in_changes_between_members_as_percent_of_their_mean_size": 3.6}, "rev-vdW-DF2 against r²SCAN+rVV10": {"on_each_member's_sign": {"agree": 3, "disagree": 0}, "on_each_pair's_order": {"agree": 3, "disagree": 0}, "mean_difference": -0.00667, "mean_absolute_difference_as_percent_of_the_mean_size": 4.7, "mean_absolute_difference_in_changes_between_members_as_percent_of_their_mean_size": 21.4}, "ωB97M-V against r²SCAN+rVV10": {"on_each_member's_sign": {"agree": 3, "disagree": 0}, "on_each_pair's_order": {"agree": 3, "disagree": 0}, "mean_difference": 0.167, "mean_absolute_difference_as_percent_of_the_mean_size": 16.9, "mean_absolute_difference_in_changes_between_members_as_percent_of_their_mean_size": 12.5}, "RPBE against r²SCAN+rVV10": {"on_each_member's_sign": {"agree": 3, "disagree": 0}, "on_each_pair's_order": {"agree": 3, "disagree": 0}, "mean_difference": 0.0633, "mean_absolute_difference_as_percent_of_the_mean_size": 10.5, "mean_absolute_difference_in_changes_between_members_as_percent_of_their_mean_size": 51.8}}}, {"quantity": "the largest rise on the whole way from the reactants to the products, any desorption included, in eV", "methods_and_checks": ["Plane-wave PAW DFT on slabs in the DFT code, with no zero-point terms. A learned potential proposed the structures, r²SCAN+rVV10 converged them, and any other method is a single point on those. This sort of step missed our check against measurements. Against 4 measured apparent activation energies, of silanes with silica's OH and of water with Al–CH₃, with zero-point terms added, r²SCAN+rVV10 was off by 0.27 eV on average (31% of their mean size), and too low in 2. On the same structures the error was 0.26 eV (30%) in HSE06-D3(BJ), 0.28 eV (33%) in rev-vdW-DF2, 0.48 eV (56%) in RPBE. Of 5 differences over 0.3 eV between those cases, r²SCAN+rVV10 had the right sign in 3, and was off by 0.45 eV (55%) on average. One reference was measured in supercritical CO₂, and one is our slope through two measured rates. No barrier of a metal precursor, or on a nitride, was checked. As a rough test of energies, one molecule's ligand exchanges in r²SCAN+rVV10 released this share of a whole cycle's measured heat, which includes the film's condensation: 72% for Al₂O₃. RPBE has no dispersion term, so can put a state that dispersion binds, as it does a large adsorbed molecule, far too high. The methods' agreement is therefore also counted without it."], "members": [{"member": "Al", "r²SCAN+rVV10": 0.75, "HSE06-D3(BJ)": 0.8, "rev-vdW-DF2": 0.73, "RPBE": 0.77, "ωB97M-V": 0.88}, {"member": "Ga", "r²SCAN+rVV10": 1.31, "HSE06-D3(BJ)": 1.38, "rev-vdW-DF2": 1.25, "RPBE": 1.25, "ωB97M-V": 1.48}, {"member": "In", "r²SCAN+rVV10": 0.9, "HSE06-D3(BJ)": 0.96, "rev-vdW-DF2": 0.96, "RPBE": 1.13, "ωB97M-V": 1.1}], "agreement": {"margin": 0.03, "all methods but RPBE": {"on_each_member's_sign": {"agree": 3, "disagree": 0}, "on_each_pair's_order": {"agree": 3, "disagree": 0}}, "all methods": {"on_each_member's_sign": {"agree": 3, "disagree": 0}, "on_each_pair's_order": {"agree": 3, "disagree": 0}}, "HSE06-D3(BJ) against r²SCAN+rVV10": {"on_each_member's_sign": {"agree": 3, "disagree": 0}, "on_each_pair's_order": {"agree": 3, "disagree": 0}, "mean_difference": 0.06, "mean_absolute_difference_as_percent_of_the_mean_size": 6.1, "mean_absolute_difference_in_changes_between_members_as_percent_of_their_mean_size": 3.6}, "rev-vdW-DF2 against r²SCAN+rVV10": {"on_each_member's_sign": {"agree": 3, "disagree": 0}, "on_each_pair's_order": {"agree": 3, "disagree": 0}, "mean_difference": -0.00667, "mean_absolute_difference_as_percent_of_the_mean_size": 4.7, "mean_absolute_difference_in_changes_between_members_as_percent_of_their_mean_size": 21.4}, "ωB97M-V against r²SCAN+rVV10": {"on_each_member's_sign": {"agree": 3, "disagree": 0}, "on_each_pair's_order": {"agree": 3, "disagree": 0}, "mean_difference": 0.167, "mean_absolute_difference_as_percent_of_the_mean_size": 16.9, "mean_absolute_difference_in_changes_between_members_as_percent_of_their_mean_size": 12.5}, "RPBE against r²SCAN+rVV10": {"on_each_member's_sign": {"agree": 3, "disagree": 0}, "on_each_pair's_order": {"agree": 3, "disagree": 0}, "mean_difference": 0.0633, "mean_absolute_difference_as_percent_of_the_mean_size": 10.5, "mean_absolute_difference_in_changes_between_members_as_percent_of_their_mean_size": 51.8}}}, {"quantity": "the reaction energy, in eV", "methods_and_checks": ["Plane-wave PAW DFT on slabs in the DFT code, with no zero-point terms. A learned potential proposed the structures, r²SCAN+rVV10 converged them, and any other method is a single point on those. This sort of step missed our check against measurements. Against 4 measured apparent activation energies, of silanes with silica's OH and of water with Al–CH₃, with zero-point terms added, r²SCAN+rVV10 was off by 0.27 eV on average (31% of their mean size), and too low in 2. On the same structures the error was 0.26 eV (30%) in HSE06-D3(BJ), 0.28 eV (33%) in rev-vdW-DF2, 0.48 eV (56%) in RPBE. Of 5 differences over 0.3 eV between those cases, r²SCAN+rVV10 had the right sign in 3, and was off by 0.45 eV (55%) on average. One reference was measured in supercritical CO₂, and one is our slope through two measured rates. No barrier of a metal precursor, or on a nitride, was checked. As a rough test of energies, one molecule's ligand exchanges in r²SCAN+rVV10 released this share of a whole cycle's measured heat, which includes the film's condensation: 72% for Al₂O₃. RPBE has no dispersion term, so can put a state that dispersion binds, as it does a large adsorbed molecule, far too high. The methods' agreement is therefore also counted without it."], "members": [{"member": "Al", "r²SCAN+rVV10": -1.61, "HSE06-D3(BJ)": -1.55, "rev-vdW-DF2": -1.57, "RPBE": -1.92, "ωB97M-V": -1.61}, {"member": "Ga", "r²SCAN+rVV10": -0.85, "HSE06-D3(BJ)": -0.8, "rev-vdW-DF2": -0.79, "RPBE": -1.13, "ωB97M-V": -0.81}, {"member": "In", "r²SCAN+rVV10": -0.45, "HSE06-D3(BJ)": -0.41, "rev-vdW-DF2": -0.41, "RPBE": -0.69, "ωB97M-V": -0.38}], "agreement": {"margin": 0.03, "all methods but RPBE": {"on_each_member's_sign": {"agree": 3, "disagree": 0}, "on_each_pair's_order": {"agree": 3, "disagree": 0}}, "all methods": {"on_each_member's_sign": {"agree": 3, "disagree": 0}, "on_each_pair's_order": {"agree": 3, "disagree": 0}}, "HSE06-D3(BJ) against r²SCAN+rVV10": {"on_each_member's_sign": {"agree": 3, "disagree": 0}, "on_each_pair's_order": {"agree": 3, "disagree": 0}, "mean_difference": 0.05, "mean_absolute_difference_as_percent_of_the_mean_size": 5.2, "mean_absolute_difference_in_changes_between_members_as_percent_of_their_mean_size": 1.7}, "rev-vdW-DF2 against r²SCAN+rVV10": {"on_each_member's_sign": {"agree": 3, "disagree": 0}, "on_each_pair's_order": {"agree": 3, "disagree": 0}, "mean_difference": 0.0467, "mean_absolute_difference_as_percent_of_the_mean_size": 4.8, "mean_absolute_difference_in_changes_between_members_as_percent_of_their_mean_size": 1.7}, "ωB97M-V against r²SCAN+rVV10": {"on_each_member's_sign": {"agree": 3, "disagree": 0}, "on_each_pair's_order": {"agree": 3, "disagree": 0}, "mean_difference": 0.0367, "mean_absolute_difference_as_percent_of_the_mean_size": 3.8, "mean_absolute_difference_in_changes_between_members_as_percent_of_their_mean_size": 6.0}, "RPBE against r²SCAN+rVV10": {"on_each_member's_sign": {"agree": 3, "disagree": 0}, "on_each_pair's_order": {"agree": 3, "disagree": 0}, "mean_difference": -0.277, "mean_absolute_difference_as_percent_of_the_mean_size": 28.5, "mean_absolute_difference_in_changes_between_members_as_percent_of_their_mean_size": 6.0}}}]}